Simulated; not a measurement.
{"formula": "Rb4IO6", "space_group": "R-3c", "property": "plasma frequency and Fermi velocity", "method": {"name": "r²SCAN", "program": "The DFT code and BoltzTraP2 26.3.1", "known_error": "In our tests on 28 metals, its plasma frequencies missed the measured ones by 13% in the median and were mostly too high, most of all in the magnets Fe and FeSn, at 1.7 and 2.6 times the measured."}, "notes": ["BoltzTraP2 interpolated the bands from 144 irreducible k-points. The sums over the Fermi surface are at 300 K, without spin–orbit coupling. The plasma frequency is Drude's, unscreened. All electrons are taken to have one mean free path λ, which isn't calculated. Correlations that make electrons heavier are left out.", "These are the figures of the magnetic order that is given, and can change much with that order.", "The remaining notes are on the crystal's structure and ground state.", "Without a U, r²SCAN can turn an insulating oxide or halide with moments into a metal.", "r²SCAN can give a metal moments that are too large, or that the real one lacks, and can choose the wrong order."], "caution": "The crystal's structure or ground state is in some doubt; see the notes after the results.", "values": {"plasma_frequency_eV": 0.26, "rms_fermi_velocity_1e5_m_per_s": 0.35, "resistivity_times_mean_free_path_1e-16_ohm_m2": 277, "lowest_plasma_frequency_eV": 0.24, "highest_plasma_frequency_eV": 0.27, "resistivity_times_mean_free_path_along_best_axis_1e-16_ohm_m2": 270, "resistivity_times_mean_free_path_along_worst_axis_1e-16_ohm_m2": 292, "spin_polarisation_of_current_percent": -100}, "structure": {"cell": {"a": 10.622, "c": 13.708}, "sites": [["Rb", "6a", 0, 0, 0.25], ["Rb", "18e", 0.349, 0, 0.25], ["I", "6b", 0, 0, 0], ["O", "36f", 0.0123, 0.1513, 0.4207]], "relaxed_in": "r²SCAN", "starting_structure": "a calculated one from the Alexandria database"}, "ground_state": {"method": "r²SCAN", "program": "dft", "energy_above_hull_meV_per_atom": 43, "magnetic_order": "ferromagnetic", "kind_of_order_is_decided_in_this_method": false}, "notes_on_the_results": {"notes": ["The plasma frequency is 0.27 eV in the ab plane and 0.24 along c, with a root mean square of 0.26.", "The resistivity times λ is 270 × 10⁻¹⁶ Ω m² in the ab plane and 292 along c, with a harmonic mean of 277.", "The mean plasma frequency is 0.00 eV for the majority spin and 0.26 eV for the minority spin, which add in squares. In these sums the two spins have 0.00 and 0.43 states per eV and atom. With one relaxation time, the current's spin polarisation is 100%, in favour of the minority spin.", "The remaining notes are on the crystal's structure and ground state.", "The magnetic order is undecided, since the lowest states are too close to rank with confidence.", "The ground state's Fermi level lies about 0.1 eV below a gap of about 2.7 eV, with 2 holes between them for every 22 atoms."]}, "run_times": {"this_property": ["r²SCAN single point with band energies, 5 runs (22 atoms, 256 k-points, spin-polarised): from 37 s (bands at 28 k-points) to 2.0 min (bands at 320 k-points) on 16 vCPUs (Intel Xeon), summing to 6.7 min.", "BoltzTraP2, band interpolation and Boltzmann transport, 3 runs (22 atoms, 10 bands): from 2 s (28 irreducible k-points) to 3 s (144 irreducible k-points) on 4 vCPUs (AMD EPYC), summing to 7 s.", "Together these used 1.8 vCPU-hours."]}}